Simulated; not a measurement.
{"property": "binding energies and charge levels of a defect pair", "host": "zinc-blende GaAs", "formula": "GaAs", "space_group": "F-43m", "defect": "O on a site of As next to Si on a site of As", "symbol": "O_As–Si_As", "method": "The defects' values and the gaps are calculated by DFT, and not measured. The main ones are the hybrid HSE06's, with r²SCAN's beside them where those were obtained. The program is the DFT code, a plane-wave PAW code, at 420 eV, with one mean-value k-point in each supercell. In every functional the cell is held at r²SCAN's lattice, and the host's sites and the distances between them are r²SCAN's. At each charge r²SCAN relaxed many starts in the small cell (sites, bonds made or broken, spins and random moves), and the best of those in the main cell. HSE06 then relaxed the best few at the charges that might be stable, with further starts where a carrier might settle on one atom. In the main cell the lowest states' energies add r²SCAN's change from that k-point to a 2×2×2 mesh. Charged cells have Kumagai and Oba's correction (Phys. Rev. B 89, 195205), by our own code, with the static permittivity. Band edges are the perfect crystal's in the same functional, a hybrid's from a coarse mesh plus r²SCAN's change to a fine one, and they aren't shifted to the measured gap. As a check of the size, r²SCAN's lowest structures were relaxed again in the large cell. There is no spin–orbit coupling, dispersion term or vibrational energy. Each run's spin is collinear and fixed. Open shells with no net spin were tried only on dangling bonds in a covalent crystal, or where some moments had turned over by themselves. Holes on separate anions were mostly tried only with parallel spins, so their net spin is undecided.", "known_error": "Against 60 measured levels of pairs, most of them in Si and none a deep one in an oxide, this method's HSE06 missed by 0.09 eV on average and by at most 0.42, so close levels or spins may be in the wrong order, and 14 of the 60 came out metastable or at or beyond a band's edge. Against 18 measured binding energies HSE06 missed by 0.21 eV on average and by at most 0.74, nearly always binding too strongly. Other functionals' values weren't checked against measurements. Levels in wide-gap oxides and nitrides are probably less sure, since they move with the share of exact exchange. The large cell moved about 95% of r²SCAN's levels and bindings by 0.09 eV or less, though it tends to move a layered host's further. Searching 61 defects again, with three times the random moves, found a lower state in HSE06 for 5 of them, by 0.2 to 0.5 eV, and at 7 of 183 stable charges.", "definitions": "The two parts are nearest neighbours of their kinds of site, and an interstitial lies beside its partner or on an atom beside it. A binding energy is the separate parts' energy less the pair's, so it's positive where they attract. At a fixed charge the parts share it in the cheapest way that their counted states allow, which may leave a hole (h⁺) or an electron (e⁻) to the crystal. At a given Fermi level each has its own stable charge, and electrons come and go at that level. A neutral defect is the lowest of its neutral state and its charged ones with their carriers given to the crystal, at the band's edge or self-trapped. Each charge has the lowest sites, shape and spin that were found for it, so a level may join states on unlike sites. Levels are thermodynamic. Stable charges, structures and unlabelled values are HSE06's. A level at or just beyond an edge is of a localised state, and may lie inside the real gap, above all where HSE06's is too narrow. Another functional's values are for the same charges, from its own valence band, and may lie outside its own gap. They're left out where no such state was obtained in it, or its lowest isn't counted. A state isn't counted if a carrier has over 30% of its weight spread on the far half of the atoms, so shallow, hydrogen-like levels are missing, and such a donor or acceptor shows as charged across the gap. Nor is one in which the host breaks down at an extreme charge, by joining its anions with more holes than the parts bring or by further atoms leaving their sites, though most that have a milder charge's shape do count, as do most pairs with v_O at +2. Such states weren't searched in full. A state's energy is its cell's less the perfect cell's, with its electrons exchanged at the valence band's top and no reservoir for its atoms. Its nearest atoms are in Å from its middle. An atom's moment is the spin in its share of the cell, which can be a neighbour's dangling bond's. A small v is a vacancy.", "notes_with_values_in_HSE06_unless_they_name_another_method": ["Some of these results are doubtful; see the notes after them."], "band_gap_eV": {"HSE06": 1.35, "r2SCAN": 0.96}, "binding_energies": {"at_fixed_charge": [{"reaction": "O_As(+1) + Si_As(-1) → O_As–Si_As(0)", "binding_eV": {"HSE06": 0.4, "r2SCAN": 0.39, "r2SCAN_in_the_large_cell": 0.39}}, {"reaction": "O_As(-1) + Si_As(-1) → O_As–Si_As(-2)", "binding_eV": {"HSE06": -0.11, "r2SCAN": -0.1, "r2SCAN_in_the_large_cell": -0.11}}], "by_fermi_level_in_HSE06": [{"fermi_level": "the valence band's top", "reaction": "O_As(+1) + Si_As(-1) → O_As–Si_As(0)", "binding_eV": {"HSE06": 0.4}}, {"fermi_level": "mid-gap", "reaction": "O_As(+1) + Si_As(-1) → O_As–Si_As(0)", "binding_eV": {"HSE06": 0.4}}, {"fermi_level": "the conduction band's bottom", "reaction": "O_As(-1) + Si_As(-1) → O_As–Si_As(-2)", "binding_eV": {"HSE06": -0.11}}], "between_neutral_defects_in_HSE06": {"binding_eV": {"HSE06": 1.44}, "with_their_carriers_in_the_crystal": ["Si_As(-1)"]}, "further_apart_in_r2SCAN": {"charge": 0, "about": "Some pairings beyond nearest neighbours, on the nearest pair's kinds of site, each relaxed once at its spin, with no search. A negative energy means that it's bound more strongly.", "pairings": [{"sites_apart_Å": 5.67, "energy_above_the_nearest_pair_eV": {"r2SCAN": 0.19}}]}}, "stable_charges_in_HSE06": [0, -2], "charge_transition_levels": [{"transition": "(0/-2)", "above_valence_band_eV": {"HSE06": 1.23, "r2SCAN": 0.98, "r2SCAN_in_the_large_cell": 0.97}, "below_conduction_band_in_HSE06_eV": 0.12}], "levels_of_metastable_charges_between": [{"transition": "(-1/-2)", "above_valence_band_eV": {"HSE06": 1.09, "r2SCAN": 0.87}, "below_conduction_band_in_HSE06_eV": 0.26}], "parts_alone": {"O_As": {"stable_charges_in_HSE06": [1, -1], "charge_transition_levels": [{"transition": "(+1/-1)", "above_valence_band_eV": {"HSE06": 0.97, "r2SCAN": 0.73, "r2SCAN_in_the_large_cell": 0.72}, "below_conduction_band_in_HSE06_eV": 0.38}], "levels_of_metastable_charges_between": [{"transition": "(+1/0)", "above_valence_band_eV": {"HSE06": 1.04, "r2SCAN": 0.76, "r2SCAN_in_the_large_cell": 0.76}, "below_conduction_band_in_HSE06_eV": 0.31}, {"transition": "(0/-1)", "above_valence_band_eV": {"HSE06": 0.9, "r2SCAN": 0.7, "r2SCAN_in_the_large_cell": 0.69}, "below_conduction_band_in_HSE06_eV": 0.44}]}, "Si_As": {"stable_charges_in_HSE06": [-1], "charge_transition_levels": []}}, "states": [{"method": "HSE06, with r²SCAN's change to the finer mesh in its energy", "charge": 2, "stable_for_fermi_levels_eV": null, "net_spin_μB": 0, "structure": "One O lies between the sites, with 1 Si at 1.68 Å and 1 Ga at 1.79 Å. One Si lies on a 4-fold site of As, with 1 O at 1.68 Å and 4 Ga at 2.36 to 2.87 Å. A 4-fold site of As is empty, 2.26 Å from the O and 3.88 Å from the Si. Those two atoms are 1.68 Å apart.", "energy_eV": {"HSE06": 8514.919}, "of_which_Kumagai_Oba_correction_eV": 0.19}, {"method": "HSE06, with r²SCAN's change to the finer mesh in its energy", "charge": 1, "stable_for_fermi_levels_eV": null, "net_spin_μB": 1, "structure": "One Si lies on a 4-fold site of As, with 1 O at 1.62 Å and 3 Ga at 2.42 to 2.45 Å. One O lies between the sites, with 1 Si at 1.62 Å and 1 Ga at 1.84 Å. A 4-fold site of As is empty, 3.86 Å from the Si and 2.26 Å from the O. Those two atoms are 1.62 Å apart. Of the host's other atoms, these have drawn together: Ga–Ga from 4.01 to 2.64 Å. Its largest moments, in μB, are 0.17 on Si.", "energy_eV": {"HSE06": 8515.28}, "of_which_Kumagai_Oba_correction_eV": 0.001}, {"method": "HSE06, with r²SCAN's change to the finer mesh in its energy", "charge": 0, "stable_for_fermi_levels_eV": [0.0, 1.23], "net_spin_μB": 0, "structure": "One O lies 0.52 Å from a 4-fold site of As, with 3 Ga at 2.00 to 2.01 Å. One Si lies on a 4-fold site of As, with 4 Ga at 2.34 to 2.40 Å. Those two atoms are 4.48 Å apart.", "energy_eV": {"HSE06": 8514.156}, "of_which_Kumagai_Oba_correction_eV": 0, "nearest_atoms": ["O 0.13 1.58 1.58", "Si -0.13 -1.58 -1.58", "Ga -1.30 2.58 2.58", "Ga 1.13 2.57 0.15", "Ga 1.13 0.15 2.57", "Ga -1.81 -0.43 -0.43", "Ga 1.20 -0.15 -2.93", "Ga 1.20 -2.93 -0.15", "Ga -1.58 -2.94 -2.94"], "next_state_found": {"method": "HSE06, with r²SCAN's change to the finer mesh in its energy", "higher_by_eV": {"HSE06": 0.11}, "net_spin_μB": 0, "structure": "One O lies 0.50 Å from a 4-fold site of As, with 3 Ga at 1.98 to 2.05 Å. One Si lies on a 4-fold site of As, with 4 Ga at 2.37 to 2.42 Å. Those two atoms are 3.91 Å apart."}}, {"method": "HSE06, with r²SCAN's change to the finer mesh in its energy", "charge": -1, "stable_for_fermi_levels_eV": null, "net_spin_μB": 1, "structure": "One O lies 0.62 Å from a 4-fold site of As, with 3 Ga at 1.97 to 2.03 Å. One Si lies on a 4-fold site of As, with 4 Ga at 2.37 to 2.42 Å. Those two atoms are 3.93 Å apart. Its largest moments, in μB, are 0.40 on Ga.", "energy_eV": {"HSE06": 8515.523}, "of_which_Kumagai_Oba_correction_eV": 0.15}, {"method": "HSE06, with r²SCAN's change to the finer mesh in its energy", "charge": -2, "stable_for_fermi_levels_eV": [1.23, 1.35], "net_spin_μB": 0, "structure": "One Ga lies between the sites, with 1 O at 2.03 Å, 1 Ga at 2.57 Å and 3 As at 2.63 to 3.29 Å. One O lies 0.80 Å from a 4-fold site of As, with 3 Ga at 1.93 to 2.03 Å. One Si lies on a 4-fold site of As, with 4 Ga at 2.38 to 2.44 Å. A 4-fold site of Ga is empty, 1.30 Å from the Ga, 2.65 Å from the O and 5.94 Å from the Si.", "energy_eV": {"HSE06": 8516.612}, "of_which_Kumagai_Oba_correction_eV": 0.459, "nearest_atoms": ["Ga -0.62 -0.62 -0.78", "O -0.40 -0.40 1.23", "Si 2.56 2.56 0.44", "Ga -1.42 1.03 2.02", "Ga 1.03 -1.42 2.02", "As -2.79 -2.78 0.42", "As -2.79 -0.13 -2.18", "As -0.12 -2.79 -2.19", "Ga 1.32 4.02 1.86", "Ga 4.02 1.33 1.86", "Ga 4.00 4.00 -0.86", "Ga 1.19 1.19 -1.03", "As -3.00 -0.19 3.41", "As -0.19 -3.00 3.41"], "next_state_found": {"method": "HSE06, with r²SCAN's change to the finer mesh in its energy", "higher_by_eV": {"HSE06": 0.16}, "net_spin_μB": 0, "structure": "One Ga lies between the sites, with 1 O at 2.00 Å, 1 Ga at 2.56 Å and 3 As at 2.60 to 3.18 Å. One O lies 0.77 Å from a 4-fold site of As, with 3 Ga at 1.92 to 2.00 Å. One Si lies on a 4-fold site of As, with 4 Ga at 2.36 to 2.38 Å. A 4-fold site of Ga is empty, 1.18 Å from the Ga, 2.62 Å from the O and 4.73 Å from the Si."}}], "search": {"charges_tried": [-4, -3, -2, -1, 0, 1, 2], "r2SCAN_relaxations_in_the_small_cell": 382, "r2SCAN_relaxations_in_the_main_cell": 53, "HSE06_relaxations": 19}, "host_crystal": {"lattice": "relaxed in r²SCAN", "primitive_cell_Å": ["2.8335 -2.8335 0.0000", "-2.8335 0.0000 -2.8333", "2.8335 2.8335 0.0000"], "atoms_Å": ["Ga 0.0000 0.0000 0.0000", "As 1.4167 -1.4167 -1.4167"], "static_permittivity_in_r2SCAN_xx_yy_zz": [13.6, 13.6, 13.6], "supercells": {"small": {"atoms": 64, "nearest_image_Å": 11.3}, "main": {"atoms": 216, "nearest_image_Å": 17.0, "matrix": [[3, 6, 3], [3, 0, 3], [3, 0, -3]], "k_point": [0.23, -0.23, -0.25]}, "large": {"atoms": 440, "nearest_image_Å": 23.7}}}, "notes_on_the_results": {"notes_with_values_in_HSE06_unless_they_name_another_method": ["O_As–Si_As(-2) has more of the host's atoms off their sites than at 0, so its further carriers may be held by the rearranged host as much as by the defect.", "O_As(-1) has more of the host's atoms off their sites than at +1, so its further carriers may be held by the rearranged host as much as by the defect."]}, "run_times": ["search of many r²SCAN relaxations, four at a time, in the small cell, 11 runs (64 atoms): 625 to 2,780 s each on 16 vCPUs (AMD EPYC).", "r²SCAN relaxation, in the main cell: 72 s on 32 vCPUs (AMD EPYC).", "r²SCAN relaxation, in the main cell, 54 runs: 6 to 32 s each on one H100.", "HSE06 band edges, in the primitive cell (2 atoms): 15 s on 32 vCPUs (AMD EPYC).", "r²SCAN band edges, in the primitive cell, 2 runs (2 atoms): 6 to 25 s each on 32 vCPUs (AMD EPYC).", "HSE06 relaxation, in the main cell, 20 runs: 16 to 73 s each on one H100.", "r²SCAN single point, in the main cell on 2×2×2 k-points: 273 s on 32 vCPUs (AMD EPYC).", "r²SCAN single point, in the main cell on 2×2×2 k-points, 27 runs: 10 to 21 s each on one H100.", "r²SCAN single point, in the main cell, 12 runs: 5 to 8 s each on one H100.", "r²SCAN relaxation, in the large cell, 3 runs: 14 to 20 s each on one H100."]}